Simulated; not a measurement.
{"fragment": "F", "formula": "F", "covered_by": "Si*, 16 in the cell, or 14.3 a nm²", "face": "Mo(110)", "about": "Part of a network of reactions for the thermal atomic layer deposition of Mo on itself. The slab was cut from the crystal at rev-vdW-DF2's lattice (a = 3.149 Å), and is 6.7 Å thick, with its lowest 50% of atoms held. In rev-vdW-DF2's tests of this slab with Cl, CO and an adatom, a finer k-mesh than the energies' moved an energy of adsorption by up to 0.03 eV (1.5%), a wider cell (where the site was the same) by 0.02 eV (0.8%), and more held layers by 0.02 eV (0.9%), where the percentages are of those energies' mean size. ", "method": "Plane-wave PAW DFT in our DFT code. rev-vdW-DF2 made the structures and vibrations, from starts that learned potentials proposed, and r²SCAN+rVV10, optB88-vdW and RPBE are single points on those structures. optB88-vdW is close kin to rev-vdW-DF2, so their agreement shows little. RPBE has no dispersion, so it binds large fragments too weakly, to the slab and to each other. A star marks what is adsorbed. Energies are electronic, with no zero-point energy unless they say so. PET-MAD ran with D3 dispersion. The slab is Mo64, with its lowest 32 atoms held, in a cell of 1.12 nm² by 22.5 Å, with a dipole correction. Its k-mesh is 2×2 shifted for structures and 3×3 for energies, which are extrapolated from a Gaussian smearing of 0.2 eV. Each energy had a search for lower electronic states. rev-vdW-DF2's also tested for a magnet, and the other methods have spin only where it found one. In a bond or a structure the slab's atoms are marked (s) and the layer's (l), and z is from the slab's highest atom under the layer alone. Atoms count as bonded within 1.22 times the sum of their covalent radii plus 0.1 Å, and hollows of different stacking aren't told apart. Wavenumbers are with the slab held still, so by the reduced mass the stretch of a bond to one of its atoms is too low, by up to about half where that atom is much the lighter. The layer is held still too, so the stretch of a heavy atom's bond to one of its light atoms can be several times too low. The layer serves as the surface. Its atoms stay near their places in the lowest arrangement found in which all touch the slab, and none of the slab's moves by over about 1.8 Å. Each energy is taken against that layer alone. Whatever the equation names is added to the whole layer. Whether such a layer would form, or last at a process's temperature, isn't tested here.", "the_layer_alone_in_rev-vdW-DF2": {"copies_by_their_bonds": {"Si to 3 Mo": 9, "Si to 4 Mo": 5, "Si to 2 Mo": 2}, "contacts_of_bonding_length_between_copies": {"Si–Si": 26}}, "known_errors": ["Against 9 binding energies of H, O and small molecules on Ru, Rh and Ir, derived from measurements, the mean absolute error was 0.33 eV (29% of the mean size) in rev-vdW-DF2, 0.49 (43%) in r²SCAN+rVV10, 0.33 (29%) in optB88-vdW and 0.29 (25%) in RPBE. In rev-vdW-DF2, all of them were too strong. RPBE's error is mostly that of NH₃ and two alkanes, which it binds too weakly or not at all. In rev-vdW-DF2, 7 differences between them of over 0.2 eV (0.61 on average) were 25% off, and 100% had the right sign. So rev-vdW-DF2 missed our pass mark (0.2 eV and 25%, with differences under 50% off and 85% right in sign). Trends between faces are barely tested. No measured case had a halogen, a precursor or a large ligand, or was on Mo or a compound.", "That check is of clean faces. Among spectators only two values were checked, water's binding among O on Ru and CO's barrier to burning among O on Rh (with 0.44 of a layer, against the measured 0.5), and the mean absolute error was 0.18 eV (20% of the mean size) in rev-vdW-DF2, 0.33 (37%) in r²SCAN+rVV10, 0.18 (21%) in optB88-vdW and 0.27 (30%) in RPBE. These are too few for a pass.", "A lower arrangement may exist. A fragment that is no step's reactant has seldom had such a start.", "Of 161 random states and tops on covered faces, a search twice as long from another seed found one lower by over 0.1 eV for 29 (18%), by 1.12 eV at most, and only a higher one for 25. It found one for 1 of the 2 that had none.", "In 14 random cases with no spin in the narrower cells, VASP's r²SCAN+rVV10 gave the saddles' heights over their two ends within 0.008 eV of this program's on average (1.0% of their mean size), and 0.04 eV at worst."], "search": "The learned potential PET-MAD relaxed 32 starts. Another learned potential relaxed the lowest again, with more starts. DFT relaxed 2 of the proposed structures.", "reaction": "F(g) → F*", "its_energy_eV": {"covered": {"rev-vdW-DF2": -5.13, "r²SCAN+rVV10": -5.13, "optB88-vdW": -5.11, "RPBE": -4.63, "range": "0.50 eV, 10% of their mean size (0.02 eV without RPBE)", "signs": "agree"}, "clean": {"rev-vdW-DF2": -5.18, "r²SCAN+rVV10": -5.14, "optB88-vdW": -5.18, "RPBE": -4.61}}, "rise_from_the_clean_face_eV": {"rev-vdW-DF2": 0.06, "r²SCAN+rVV10": 0.01, "optB88-vdW": 0.06, "RPBE": -0.02, "range": "0.08 eV, of values near zero (0.05 eV without RPBE)", "signs": "too near zero to tell"}, "in_rev-vdW-DF2": {"bonded": "F to 1 Si", "bonded_on_the_clean_face": "F to 3 Mo", "bonds_to_the_slab_Å": {"F1–Si(l)": [1.63]}, "bader_charge_e": -0.88, "work_function_eV": {"the_layer_alone": 4.97, "with_it": 5.0}, "structure_Å": "F1 0.00 0.00 3.36; Si(l) 0.19 -0.01 1.74"}, "run_times": ["a search for a fragment's layers with the learned potential PET-MAD (89 atoms): 1,412 s on 16 vCPUs (AMD EPYC).", "anneals by molecular dynamics, and relaxations with a learned potential, and not DFT (80 atoms): 109 s on one shared H100.", "relaxations with a learned potential, and not DFT, 2 runs (80 to 81 atoms): 2 to 8 s each on one shared H100.", "rev-vdW-DF2 relaxation of a slab in our DFT code, 7 runs (80 to 81 atoms): 53 to 234 s each on 16 vCPUs (AMD EPYC, Intel Xeon).", "rev-vdW-DF2 single point on a slab in our DFT code, with a search for lower electronic states, 3 runs (80 to 81 atoms): 25 to 339 s each on 16 vCPUs (AMD EPYC).", "a search for a fragment's poses with the learned potential PET-MAD (81 atoms): 65 s on 16 vCPUs (Intel Xeon).", "r²SCAN+rVV10 single point on a slab in our DFT code, with a search for lower electronic states, 2 runs (80 to 81 atoms): 119 to 234 s each on 16 vCPUs (AMD EPYC).", "optB88-vdW single point on a slab in our DFT code, with a search for lower electronic states, 2 runs (80 to 81 atoms): 53 to 67 s each on 16 vCPUs (AMD EPYC).", "RPBE single point on a slab in our DFT code, with a search for lower electronic states, 2 runs (80 to 81 atoms): 34 to 43 s each on 16 vCPUs (AMD EPYC).", "rev-vdW-DF2 force constants of an adsorbate by finite differences in our DFT code (81 atoms): 97 s on 16 vCPUs (AMD EPYC)."]}